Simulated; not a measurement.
{"formula": "MnV2O6", "space_group": "C2/m", "property": "magnetic ground state among collinear orders", "method": {"name": "r²SCAN+U (U = 1.7 eV on Mn and 1 eV on V)", "program": "dft", "known_error": "On oxides and halides with a U in our tests, it told rightly whether a magnet has a net moment or is an antiferromagnet in 158 of 184, missed measured ordered moments by 0.3 μB on average, and gave an order to 10 of 11 that really have none. Its competing phases and elements may have used any of our builds. Put on one zero, their energies agreed within 0.13 meV per atom in nine of ten, but about one magnetic run in fifty ended in another state."}, "notes": ["The moments are spins alone, and a site's is that within a sphere whose radius is about 0.4 of its atom's shortest bond.", "In our tests on oxides of divalent Mn or Ni, the gap in r²SCAN with a U was mostly too narrow, by up to 1.8 eV."], "caution": "Some of these results are doubtful; see the notes after them.", "structure": {"cell": {"a": 9.325, "b": 3.505, "c": 6.742, "beta": 112.86}, "sites": [["Mn", "2a", 0, 0, 0], ["V", "4i", 0.1892, 0, 0.6484], ["O", "4i", 0.033, 0, 0.7127], ["O", "4i", 0.3062, 0, 0.4349], ["O", "4i", 0.344, 0, 0.8838]], "relaxed_in": "r²SCAN+U (U = 1.7 eV on Mn and 1 eV on V)", "starting_structure": "a calculated one from the Open Quantum Materials Database"}, "values": {"magnetic_order": "ferromagnetic", "kind_of_order_is_decided_in_this_method": false, "net_moment_μB_per_formula_unit": 5.0, "magnetisation_T": 0.57, "site_moments_μB": {"Mn": 4.1, "V": 0.14}, "list_of_orders": [{"order": "spins opposed in none of the Mn–Mn pairs at 3.51 Å, none at 4.98 Å and all at 6.74 Å", "energy_meV_per_magnetic_atom": -0.2}, {"order": "spins opposed in none of the Mn–Mn pairs at 3.51 Å, none at 4.98 Å and half at 6.74 Å", "energy_meV_per_magnetic_atom": -0.1}, {"order": "parallel spins", "energy_meV_per_magnetic_atom": 0}, {"order": "spins opposed in none of the Mn–Mn pairs at 3.51 Å, all at 4.98 Å and all at 6.74 Å", "energy_meV_per_magnetic_atom": 4.3}, {"order": "spins opposed in all of the Mn–Mn pairs at 3.51 Å, half at 4.98 Å and all at 6.74 Å", "energy_meV_per_magnetic_atom": 14.7}]}, "measured": ["The measured magnetic order of its Mn atoms is antiferromagnetic, down to 5 K, by magnetisation measurements, on a polycrystal (Hsu et al., Crystals, 2025).", "A real order can be non-collinear, or repeat over a longer distance than any of the few arrangements that are calculated."], "ground_state": {"method": "r²SCAN+U", "program": "dft", "energy_above_hull_meV_per_atom": 0}, "notes_on_the_results": {"notes": ["By their coarse meshes of k-points, the list's energies can be several meV off.", "The crystal's relaxation began in space group P-1 with 9 atoms in the primitive cell, and ended within 0.03 Å of the higher symmetry of space group C2/m.", "The magnetic order is undecided, since the lowest states are too close to rank with confidence. One of them has opposed spins and no net moment, and the values are for another.", "No state is clearly lower than this one, of those found from nine collinear starts. The list's distances and energies, per Mn, are from rougher runs with fewer k-points, on the structure relaxed from parallel spins. With the two compared states relaxed and with the full k-points, the best other state lies 0.2 meV per Mn lower. That is so slight that parallel spins are shown by convention. The gap depends on the order: in r²SCAN+U and on the same k-points, another state, with opposed spins and no net moment, has a gap that is 0.28 eV wider. The list leaves out further states, from +4.9 up."]}}